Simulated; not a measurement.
{"series": "Crystals in Fm-3m with 2 Ni, 1 Sn and 1 X in the primitive cell: Hall coefficients", "what_changes": "the element X, and at times its site or the structure's type", "about": "These values are gathered from the members' own records, and the series may have further members that aren't given here. A pair of members is compared in the methods that have both. The methods disagree on it if two put it in opposite orders, each by more than any stated margin, and it's otherwise too close to tell if one is within that margin. Signs are counted likewise. A percentage is null where the mean size is within the margin. Agreement between methods doesn't show that they're right.", "quantities": [{"quantity": "the mean weak-field Hall coefficient at 295 K, for equal mean free paths, in 1e-10 m³/C", "methods_and_checks": ["Plane-wave PAW DFT, on perfect crystals at zero pressure, some of which may really be disordered, or stable only at another pressure or temperature. The main method is r²SCAN. Every method takes the main one's 0 K lattice. The transport is semiclassical, and the scattering isn't calculated: all states are assumed to have equal paths. The mean is a third of the Hall tensor's trace, and is negative for electrons. Our Hall coefficients missed their lab check, which was fixed beforehand for equal paths. In 15 nonmagnetic compounds at room temperature, two of them silicides and none an aluminide, the main method's differed from the measured ones by a median 59%, with one sign wrong, and 5 of 14 elements' signs were wrong too. For equal times the compounds' differed by 57%, with no sign wrong. With the phonons' own scattering they differed by 39%, with no sign wrong, in the 14 that gave a value. Most of the measurements are of films or were read off figures, and three doubtful ones were left out. Other studies of three of our worst misses, which we looked for only afterwards, differ from those used by up to tenfold and lie nearer to ours, so these figures may overstate our errors up to twofold."], "members": [{"member": "LiNi2Sn (Fm-3m)", "note": "In HSE06 the program warned of a possible lower state, with a gap or unpaired spins, though true metals can get that warning too. None was searched for. Its lattice has imaginary harmonic phonons at 295 K in r²SCAN, PBEsol and RPBE, of up to 1.9i meV. Whether the real crystal keeps this structure wasn't calculated. In r²SCAN its bands' parts of the mean Hall coefficient for equal paths nearly cancel, so unequal scattering could change even its sign.", "r²SCAN": 0.1, "PBEsol": 0.093, "LAK": 0.117, "HSE06": 0.095, "r²SCAN with spin–orbit coupling": 0.092}, {"member": "MgNi2Sn (Fm-3m)", "note": "In HSE06 the program warned of a possible lower state, with a gap or unpaired spins, though true metals can get that warning too. None was searched for.", "r²SCAN": 0.631, "PBEsol": 0.607, "LAK": 0.669, "HSE06": 0.629, "r²SCAN with spin–orbit coupling": 0.63}, {"member": "ScNi2Sn (Fm-3m)", "note": "In HSE06 the program warned of a possible lower state, with a gap or unpaired spins, though true metals can get that warning too. None was searched for.", "r²SCAN": 2.02, "PBEsol": 1.2, "LAK": 2.6, "HSE06": 3.55, "r²SCAN with spin–orbit coupling": 2.04}, {"member": "Ni2TiSn (Fm-3m)", "note": "In HSE06 the program warned of a possible lower state, with a gap or unpaired spins, though true metals can get that warning too. None was searched for. Its lattice has imaginary harmonic phonons at 295 K in r²SCAN, PBEsol and RPBE, of up to 6i meV. Whether the real crystal keeps this structure wasn't calculated. In r²SCAN the program warned that its phonons hadn't converged with their meshes.", "r²SCAN": 2.99, "PBEsol": 2.96, "LAK": 3.13, "HSE06": 3.48, "r²SCAN with spin–orbit coupling": 3.01}, {"member": "Ni2CuSn (Fm-3m)", "note": "In HSE06 the program warned of a possible lower state, with a gap or unpaired spins, though true metals can get that warning too. None was searched for. Its lattice has imaginary harmonic phonons at 295 K in r²SCAN, PBEsol and RPBE, of up to 3.9i meV. Whether the real crystal keeps this structure wasn't calculated. In r²SCAN its bands' parts of the mean Hall coefficient for equal paths nearly cancel, so unequal scattering could change even its sign.", "r²SCAN": 0.09, "PBEsol": 0.082, "LAK": 0.101, "HSE06": 0.093, "r²SCAN with spin–orbit coupling": 0.087}, {"member": "Ni2ZrSn (Fm-3m)", "note": "In HSE06 the program warned of a possible lower state, with a gap or unpaired spins, though true metals can get that warning too. None was searched for.", "r²SCAN": 3.27, "PBEsol": 3.19, "LAK": 3.44, "HSE06": 3.86, "r²SCAN with spin–orbit coupling": 3.29}, {"member": "Ni2NbSn (Fm-3m)", "note": "Its lattice has imaginary harmonic phonons at 295 K in r²SCAN, PBEsol and RPBE, of up to 8.3i meV. Whether the real crystal keeps this structure wasn't calculated. In RPBE the program warned that its phonons hadn't converged with their meshes.", "r²SCAN": -3.17, "PBEsol": -3.36, "LAK": -2.83, "HSE06": -2.42, "r²SCAN with spin–orbit coupling": -3.18}, {"member": "LuNi2Sn (Fm-3m)", "note": "In HSE06 the program warned of a possible lower state, with a gap or unpaired spins, though true metals can get that warning too. None was searched for.", "r²SCAN": 1.64, "PBEsol": 0.88, "LAK": 2.78, "HSE06": 3.52, "r²SCAN with spin–orbit coupling": 1.71}, {"member": "Ni2HfSn (Fm-3m)", "note": "In HSE06 the program warned of a possible lower state, with a gap or unpaired spins, though true metals can get that warning too. None was searched for.", "r²SCAN": 3.19, "PBEsol": 3.09, "LAK": 3.38, "HSE06": 3.76, "r²SCAN with spin–orbit coupling": 3.19}], "agreement": {"margin": 0.05, "all methods": {"on_each_member's_sign": {"agree": 9, "disagree": 0}, "on_each_pair's_order": {"agree": 32, "disagree": 2, "too_close_to_tell": 2}}, "PBEsol against r²SCAN": {"on_each_member's_sign": {"agree": 9, "disagree": 0}, "on_each_pair's_order": {"agree": 35, "disagree": 0, "too_close_to_tell": 1}, "mean_difference": -0.224, "mean_absolute_difference_as_percent_of_the_mean_size": 11.8, "mean_absolute_difference_in_changes_between_members_as_percent_of_their_mean_size": 14.0}, "LAK against r²SCAN": {"on_each_member's_sign": {"agree": 9, "disagree": 0}, "on_each_pair's_order": {"agree": 34, "disagree": 1, "too_close_to_tell": 1}, "mean_difference": 0.292, "mean_absolute_difference_as_percent_of_the_mean_size": 15.4, "mean_absolute_difference_in_changes_between_members_as_percent_of_their_mean_size": 16.2}, "HSE06 against r²SCAN": {"on_each_member's_sign": {"agree": 9, "disagree": 0}, "on_each_pair's_order": {"agree": 32, "disagree": 1, "too_close_to_tell": 3}, "mean_difference": 0.645, "mean_absolute_difference_as_percent_of_the_mean_size": 34.0, "mean_absolute_difference_in_changes_between_members_as_percent_of_their_mean_size": 32.5}, "r²SCAN with spin–orbit coupling against r²SCAN": {"on_each_member's_sign": {"agree": 9, "disagree": 0}, "on_each_pair's_order": {"agree": 35, "disagree": 0, "too_close_to_tell": 1}, "mean_difference": 0.012, "mean_absolute_difference_as_percent_of_the_mean_size": 0.9, "mean_absolute_difference_in_changes_between_members_as_percent_of_their_mean_size": 1.1}}}, {"quantity": "the mean weak-field Hall coefficient at 295 K, for equal relaxation times, in 1e-10 m³/C", "methods_and_checks": ["Plane-wave PAW DFT, on perfect crystals at zero pressure, some of which may really be disordered, or stable only at another pressure or temperature. The main method is r²SCAN. Every method takes the main one's 0 K lattice. The transport is semiclassical, and the scattering isn't calculated: all states are assumed to have equal times. The mean is a third of the Hall tensor's trace, and is negative for electrons. Our Hall coefficients missed their lab check, which was fixed beforehand for equal paths. In 15 nonmagnetic compounds at room temperature, two of them silicides and none an aluminide, the main method's differed from the measured ones by a median 59%, with one sign wrong, and 5 of 14 elements' signs were wrong too. For equal times the compounds' differed by 57%, with no sign wrong. With the phonons' own scattering they differed by 39%, with no sign wrong, in the 14 that gave a value. Most of the measurements are of films or were read off figures, and three doubtful ones were left out. Other studies of three of our worst misses, which we looked for only afterwards, differ from those used by up to tenfold and lie nearer to ours, so these figures may overstate our errors up to twofold."], "members": [{"member": "LiNi2Sn (Fm-3m)", "note": "In HSE06 the program warned of a possible lower state, with a gap or unpaired spins, though true metals can get that warning too. None was searched for. Its lattice has imaginary harmonic phonons at 295 K in r²SCAN, PBEsol and RPBE, of up to 1.9i meV. Whether the real crystal keeps this structure wasn't calculated. In r²SCAN its bands' parts of the mean Hall coefficient for equal paths nearly cancel, so unequal scattering could change even its sign.", "r²SCAN": 0.385, "PBEsol": 0.332, "LAK": 0.494, "HSE06": 0.307, "r²SCAN with spin–orbit coupling": 0.299}, {"member": "MgNi2Sn (Fm-3m)", "note": "In HSE06 the program warned of a possible lower state, with a gap or unpaired spins, though true metals can get that warning too. None was searched for.", "r²SCAN": 0.352, "PBEsol": 0.335, "LAK": 0.376, "HSE06": 0.41, "r²SCAN with spin–orbit coupling": 0.446}, {"member": "ScNi2Sn (Fm-3m)", "note": "In HSE06 the program warned of a possible lower state, with a gap or unpaired spins, though true metals can get that warning too. None was searched for.", "r²SCAN": 3.42, "PBEsol": 3.01, "LAK": 3.41, "HSE06": 3.48, "r²SCAN with spin–orbit coupling": 3.46}, {"member": "Ni2TiSn (Fm-3m)", "note": "In HSE06 the program warned of a possible lower state, with a gap or unpaired spins, though true metals can get that warning too. None was searched for. Its lattice has imaginary harmonic phonons at 295 K in r²SCAN, PBEsol and RPBE, of up to 6i meV. Whether the real crystal keeps this structure wasn't calculated. In r²SCAN the program warned that its phonons hadn't converged with their meshes.", "r²SCAN": 1.81, "PBEsol": 1.75, "LAK": 2.04, "HSE06": 2.44, "r²SCAN with spin–orbit coupling": 1.82}, {"member": "Ni2CuSn (Fm-3m)", "note": "In HSE06 the program warned of a possible lower state, with a gap or unpaired spins, though true metals can get that warning too. None was searched for. Its lattice has imaginary harmonic phonons at 295 K in r²SCAN, PBEsol and RPBE, of up to 3.9i meV. Whether the real crystal keeps this structure wasn't calculated. In r²SCAN its bands' parts of the mean Hall coefficient for equal paths nearly cancel, so unequal scattering could change even its sign.", "r²SCAN": 0.285, "PBEsol": 0.272, "LAK": 0.321, "HSE06": 0.186, "r²SCAN with spin–orbit coupling": 0.279}, {"member": "Ni2ZrSn (Fm-3m)", "note": "In HSE06 the program warned of a possible lower state, with a gap or unpaired spins, though true metals can get that warning too. None was searched for.", "r²SCAN": 1.83, "PBEsol": 1.77, "LAK": 2.07, "HSE06": 2.42, "r²SCAN with spin–orbit coupling": 1.84}, {"member": "Ni2NbSn (Fm-3m)", "note": "Its lattice has imaginary harmonic phonons at 295 K in r²SCAN, PBEsol and RPBE, of up to 8.3i meV. Whether the real crystal keeps this structure wasn't calculated. In RPBE the program warned that its phonons hadn't converged with their meshes.", "r²SCAN": -2.86, "PBEsol": -3.04, "LAK": -2.77, "HSE06": -2.48, "r²SCAN with spin–orbit coupling": -2.86}, {"member": "LuNi2Sn (Fm-3m)", "note": "In HSE06 the program warned of a possible lower state, with a gap or unpaired spins, though true metals can get that warning too. None was searched for.", "r²SCAN": 3.83, "PBEsol": 2.96, "LAK": 4.16, "HSE06": 3.83, "r²SCAN with spin–orbit coupling": 3.95}, {"member": "Ni2HfSn (Fm-3m)", "note": "In HSE06 the program warned of a possible lower state, with a gap or unpaired spins, though true metals can get that warning too. None was searched for.", "r²SCAN": 1.96, "PBEsol": 1.91, "LAK": 2.22, "HSE06": 2.56, "r²SCAN with spin–orbit coupling": 1.95}], "agreement": {"margin": 0.05, "all methods": {"on_each_member's_sign": {"agree": 9, "disagree": 0}, "on_each_pair's_order": {"agree": 32, "disagree": 1, "too_close_to_tell": 3}}, "PBEsol against r²SCAN": {"on_each_member's_sign": {"agree": 9, "disagree": 0}, "on_each_pair's_order": {"agree": 33, "disagree": 0, "too_close_to_tell": 3}, "mean_difference": -0.19, "mean_absolute_difference_as_percent_of_the_mean_size": 10.2, "mean_absolute_difference_in_changes_between_members_as_percent_of_their_mean_size": 11.9}, "LAK against r²SCAN": {"on_each_member's_sign": {"agree": 9, "disagree": 0}, "on_each_pair's_order": {"agree": 34, "disagree": 0, "too_close_to_tell": 2}, "mean_difference": 0.145, "mean_absolute_difference_as_percent_of_the_mean_size": 7.9, "mean_absolute_difference_in_changes_between_members_as_percent_of_their_mean_size": 6.4}, "HSE06 against r²SCAN": {"on_each_member's_sign": {"agree": 9, "disagree": 0}, "on_each_pair's_order": {"agree": 34, "disagree": 0, "too_close_to_tell": 2}, "mean_difference": 0.238, "mean_absolute_difference_as_percent_of_the_mean_size": 14.9, "mean_absolute_difference_in_changes_between_members_as_percent_of_their_mean_size": 15.8}, "r²SCAN with spin–orbit coupling against r²SCAN": {"on_each_member's_sign": {"agree": 9, "disagree": 0}, "on_each_pair's_order": {"agree": 33, "disagree": 0, "too_close_to_tell": 3}, "mean_difference": 0.0191, "mean_absolute_difference_as_percent_of_the_mean_size": 2.2, "mean_absolute_difference_in_changes_between_members_as_percent_of_their_mean_size": 3.0}}}, {"quantity": "the mean weak-field Hall coefficient at 295 K, for the phonons' own scattering, in 1e-10 m³/C", "methods_and_checks": ["Plane-wave PAW DFT, on perfect crystals at zero pressure, some of which may really be disordered, or stable only at another pressure or temperature. The main method is r²SCAN. The linearised Boltzmann equation was solved at 295 K, at each functional's own 0 K lattice and without spin–orbit coupling, with harmonic phonons and their couplings from density-functional perturbation theory. It leaves out thermal expansion, anharmonicity, defects and all other scattering. The mean is a third of the Hall tensor's trace, and is negative for electrons. Our Hall coefficients missed their lab check, which was fixed beforehand for equal paths. In 15 nonmagnetic compounds at room temperature, two of them silicides and none an aluminide, the main method's differed from the measured ones by a median 59%, with one sign wrong, and 5 of 14 elements' signs were wrong too. For equal times the compounds' differed by 57%, with no sign wrong. With the phonons' own scattering they differed by 39%, with no sign wrong, in the 14 that gave a value. Most of the measurements are of films or were read off figures, and three doubtful ones were left out. Other studies of three of our worst misses, which we looked for only afterwards, differ from those used by up to tenfold and lie nearer to ours, so these figures may overstate our errors up to twofold."], "members": [{"member": "LiNi2Sn (Fm-3m)", "note": "In HSE06 the program warned of a possible lower state, with a gap or unpaired spins, though true metals can get that warning too. None was searched for. Its lattice has imaginary harmonic phonons at 295 K in r²SCAN, PBEsol and RPBE, of up to 1.9i meV. Whether the real crystal keeps this structure wasn't calculated. There's no value in r²SCAN, PBEsol and RPBE."}, {"member": "MgNi2Sn (Fm-3m)", "note": "In HSE06 the program warned of a possible lower state, with a gap or unpaired spins, though true metals can get that warning too. None was searched for.", "r²SCAN": 0.402, "PBEsol": 0.424, "RPBE": 0.41}, {"member": "ScNi2Sn (Fm-3m)", "note": "In HSE06 the program warned of a possible lower state, with a gap or unpaired spins, though true metals can get that warning too. None was searched for.", "r²SCAN": 5.93, "PBEsol": 4.49, "RPBE": 5.72}, {"member": "Ni2TiSn (Fm-3m)", "note": "In HSE06 the program warned of a possible lower state, with a gap or unpaired spins, though true metals can get that warning too. None was searched for. Its lattice has imaginary harmonic phonons at 295 K in r²SCAN, PBEsol and RPBE, of up to 6i meV. Whether the real crystal keeps this structure wasn't calculated. In r²SCAN the program warned that its phonons hadn't converged with their meshes. There's no value in r²SCAN, PBEsol and RPBE."}, {"member": "Ni2CuSn (Fm-3m)", "note": "In HSE06 the program warned of a possible lower state, with a gap or unpaired spins, though true metals can get that warning too. None was searched for. Its lattice has imaginary harmonic phonons at 295 K in r²SCAN, PBEsol and RPBE, of up to 3.9i meV. Whether the real crystal keeps this structure wasn't calculated. There's no value in r²SCAN, PBEsol and RPBE."}, {"member": "Ni2ZrSn (Fm-3m)", "note": "In HSE06 the program warned of a possible lower state, with a gap or unpaired spins, though true metals can get that warning too. None was searched for.", "r²SCAN": 3.26, "PBEsol": 3.4, "RPBE": 3.38}, {"member": "Ni2NbSn (Fm-3m)", "note": "Its lattice has imaginary harmonic phonons at 295 K in r²SCAN, PBEsol and RPBE, of up to 8.3i meV. Whether the real crystal keeps this structure wasn't calculated. In RPBE the program warned that its phonons hadn't converged with their meshes. There's no value in r²SCAN, PBEsol and RPBE."}, {"member": "LuNi2Sn (Fm-3m)", "note": "In HSE06 the program warned of a possible lower state, with a gap or unpaired spins, though true metals can get that warning too. None was searched for.", "r²SCAN": 6.24, "PBEsol": 3.6, "RPBE": 4.96}, {"member": "Ni2HfSn (Fm-3m)", "note": "In HSE06 the program warned of a possible lower state, with a gap or unpaired spins, though true metals can get that warning too. None was searched for.", "r²SCAN": 3.2, "PBEsol": 3.25, "RPBE": 3.29}], "agreement": {"margin": 0.05, "all methods": {"on_each_member's_sign": {"agree": 5, "disagree": 0}, "on_each_pair's_order": {"agree": 9, "disagree": 1}}, "PBEsol against r²SCAN": {"on_each_member's_sign": {"agree": 5, "disagree": 0}, "on_each_pair's_order": {"agree": 9, "disagree": 1}, "mean_difference": -0.774, "mean_absolute_difference_as_percent_of_the_mean_size": 22.6, "mean_absolute_difference_in_changes_between_members_as_percent_of_their_mean_size": 48.9}, "RPBE against r²SCAN": {"on_each_member's_sign": {"agree": 5, "disagree": 0}, "on_each_pair's_order": {"agree": 9, "disagree": 1}, "mean_difference": -0.254, "mean_absolute_difference_as_percent_of_the_mean_size": 9.0, "mean_absolute_difference_in_changes_between_members_as_percent_of_their_mean_size": 21.5}}}, {"quantity": "the transverse magnetoresistance at 295 K, in 10 T and for a path of 10 nm, in %", "methods_and_checks": ["Plane-wave PAW DFT, on perfect crystals at zero pressure, some of which may really be disordered, or stable only at another pressure or temperature. The main method is r²SCAN. Every method takes the main one's 0 K lattice. The transport is semiclassical, and the scattering isn't calculated: all states are assumed to have equal paths. It's a mean over three axes at right angles, and has no lab check."], "members": [{"member": "LiNi2Sn (Fm-3m)", "note": "In HSE06 the program warned of a possible lower state, with a gap or unpaired spins, though true metals can get that warning too. None was searched for. Its lattice has imaginary harmonic phonons at 295 K in r²SCAN, PBEsol and RPBE, of up to 1.9i meV. Whether the real crystal keeps this structure wasn't calculated.", "r²SCAN": 0.95, "PBEsol": 1.0, "LAK": 0.86, "HSE06": 0.84, "r²SCAN with spin–orbit coupling": 0.8}, {"member": "MgNi2Sn (Fm-3m)", "note": "In HSE06 the program warned of a possible lower state, with a gap or unpaired spins, though true metals can get that warning too. None was searched for.", "r²SCAN": 0.77, "PBEsol": 0.78, "LAK": 0.79, "HSE06": 0.87, "r²SCAN with spin–orbit coupling": 0.67}, {"member": "ScNi2Sn (Fm-3m)", "note": "In HSE06 the program warned of a possible lower state, with a gap or unpaired spins, though true metals can get that warning too. None was searched for.", "r²SCAN": 1.4, "PBEsol": 1.5, "LAK": 1.1, "HSE06": 0.91, "r²SCAN with spin–orbit coupling": 1.3}, {"member": "Ni2TiSn (Fm-3m)", "note": "In HSE06 the program warned of a possible lower state, with a gap or unpaired spins, though true metals can get that warning too. None was searched for. Its lattice has imaginary harmonic phonons at 295 K in r²SCAN, PBEsol and RPBE, of up to 6i meV. Whether the real crystal keeps this structure wasn't calculated. In r²SCAN the program warned that its phonons hadn't converged with their meshes.", "r²SCAN": 0.56, "PBEsol": 0.57, "LAK": 0.57, "HSE06": 0.62, "r²SCAN with spin–orbit coupling": 0.52}, {"member": "Ni2CuSn (Fm-3m)", "note": "In HSE06 the program warned of a possible lower state, with a gap or unpaired spins, though true metals can get that warning too. None was searched for. Its lattice has imaginary harmonic phonons at 295 K in r²SCAN, PBEsol and RPBE, of up to 3.9i meV. Whether the real crystal keeps this structure wasn't calculated.", "r²SCAN": 0.6, "PBEsol": 0.59, "LAK": 0.6, "HSE06": 0.6, "r²SCAN with spin–orbit coupling": 0.56}, {"member": "Ni2ZrSn (Fm-3m)", "note": "In HSE06 the program warned of a possible lower state, with a gap or unpaired spins, though true metals can get that warning too. None was searched for.", "r²SCAN": 0.61, "PBEsol": 0.62, "LAK": 0.62, "HSE06": 0.7, "r²SCAN with spin–orbit coupling": 0.58}, {"member": "Ni2NbSn (Fm-3m)", "note": "Its lattice has imaginary harmonic phonons at 295 K in r²SCAN, PBEsol and RPBE, of up to 8.3i meV. Whether the real crystal keeps this structure wasn't calculated. In RPBE the program warned that its phonons hadn't converged with their meshes.", "r²SCAN": 0.27, "PBEsol": 0.25, "LAK": 0.25, "HSE06": 0.17, "r²SCAN with spin–orbit coupling": 0.27}, {"member": "LuNi2Sn (Fm-3m)", "note": "In HSE06 the program warned of a possible lower state, with a gap or unpaired spins, though true metals can get that warning too. None was searched for.", "r²SCAN": 1.6, "PBEsol": 1.8, "LAK": 1.3, "HSE06": 1.0, "r²SCAN with spin–orbit coupling": 1.5}, {"member": "Ni2HfSn (Fm-3m)", "note": "In HSE06 the program warned of a possible lower state, with a gap or unpaired spins, though true metals can get that warning too. None was searched for.", "r²SCAN": 0.62, "PBEsol": 0.62, "LAK": 0.64, "HSE06": 0.71, "r²SCAN with spin–orbit coupling": 0.61}], "agreement": {"margin": 0.01, "all methods": {"on_each_member's_sign": {"agree": 9, "disagree": 0}, "on_each_pair's_order": {"agree": 32, "disagree": 2, "too_close_to_tell": 2}}, "PBEsol against r²SCAN": {"on_each_member's_sign": {"agree": 9, "disagree": 0}, "on_each_pair's_order": {"agree": 34, "disagree": 0, "too_close_to_tell": 2}, "mean_difference": 0.0389, "mean_absolute_difference_as_percent_of_the_mean_size": 5.6, "mean_absolute_difference_in_changes_between_members_as_percent_of_their_mean_size": 15.1}, "LAK against r²SCAN": {"on_each_member's_sign": {"agree": 9, "disagree": 0}, "on_each_pair's_order": {"agree": 34, "disagree": 0, "too_close_to_tell": 2}, "mean_difference": -0.0722, "mean_absolute_difference_as_percent_of_the_mean_size": 10.4, "mean_absolute_difference_in_changes_between_members_as_percent_of_their_mean_size": 28.4}, "HSE06 against r²SCAN": {"on_each_member's_sign": {"agree": 9, "disagree": 0}, "on_each_pair's_order": {"agree": 32, "disagree": 2, "too_close_to_tell": 2}, "mean_difference": -0.107, "mean_absolute_difference_as_percent_of_the_mean_size": 22.2, "mean_absolute_difference_in_changes_between_members_as_percent_of_their_mean_size": 58.6}, "r²SCAN with spin–orbit coupling against r²SCAN": {"on_each_member's_sign": {"agree": 9, "disagree": 0}, "on_each_pair's_order": {"agree": 34, "disagree": 0, "too_close_to_tell": 2}, "mean_difference": -0.0633, "mean_absolute_difference_as_percent_of_the_mean_size": 7.7, "mean_absolute_difference_in_changes_between_members_as_percent_of_their_mean_size": 12.3}}}]}